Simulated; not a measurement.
{"formula": "BaMn2FeSi2O9", "space_group": "C2", "property": "magnetic ordering temperature, exchange couplings and magnons", "method": {"name": "r²SCAN+U (U = 1.7 eV on Mn and 2.5 eV on Fe) fit to collinear orders' energies, with a classical Monte Carlo", "program": "The DFT code and UppASD 6.0.2", "known_error": "On oxides and fluorides with a U it was mostly too low, and came within a quarter of the measured ordering temperature for 7 of 9 in our first test but only 1 of 11 in a second, where it gave 0.1 to 2 times the measured one, and it was far too high for a ferromagnetic iodide."}, "notes": ["These values belong to the calculated collinear order, which may well not be the real one, and another order would have others.", "The couplings are from the energies of collinear orders, with the relaxed crystal held. 21 runs were made, in cells of up to 60 atoms. The k-meshes have 18 to 30 points.", "The model leaves out anisotropy, which can hold a collinear order against a small gain.", "The Curie–Weiss temperature is much rougher than an ordering temperature, and can have the wrong sign where couplings compete.", "A coupling's neighbours are the number of such pairs that an atom of its first site has, on average.", "With a U the couplings and magnons may still be too strong. Classical spins order too low, which can hide that in the temperature.", "An element's sites are numbered as they come in the structure.", "The remaining notes are on the crystal's structure and ground state.", "In our tests on oxides, the gap in r²SCAN with a U missed measured ones by 0.5 eV on average, and was about as often too wide as too narrow.", "r²SCAN+U can choose the wrong magnetic order, or give one to a crystal that really has none.", "With a U, an order of the d orbitals can distort a crystal far more than it really does."], "caution": "Some of these results are doubtful; see the notes after them.", "structure": {"cell": {"a": 20.264, "b": 6.947, "c": 5.396, "beta": 96.05}, "sites": [["Ba", "4c", 0.2188, 0, 0.2377], ["Mn", "2a", 0, 0.251, 0], ["Mn", "2a", 0, 0.7813, 0], ["Mn", "2b", 0, 0.0321, 0.5], ["Mn", "2b", 0, 0.5109, 0.5], ["Fe", "4c", 0.1407, 0.4959, 0.2068], ["Si", "4c", 0.134, 0.7786, 0.7036], ["Si", "4c", 0.1392, 0.2313, 0.703], ["O", "4c", 0.042, 0.04, 0.203], ["O", "4c", 0.0483, 0.4794, 0.1793], ["O", "4c", 0.0533, 0.7738, 0.6735], ["O", "4c", 0.0592, 0.2565, 0.671], ["O", "4c", 0.1601, 0.0028, 0.713], ["O", "4c", 0.166, 0.6908, 0.4678], ["O", "4c", 0.1658, 0.6924, 0.9667], ["O", "4c", 0.1731, 0.3122, 0.9665], ["O", "4c", 0.1752, 0.3126, 0.4718]], "relaxed_in": "r²SCAN+U (U = 1.7 eV on Mn and 2.5 eV on Fe)", "starting_structure": "a calculated one from the Alexandria database"}, "values": {"curie_temperature_K": null, "mean_field_temperature_K": null, "curie_weiss_temperature_K": -130, "model_keeps_the_order": false, "magnon_bandwidth_meV": null, "mean_spins_with_what_they_induce_μB": {"Mn3": 4.0, "Mn4": 5.0, "Mn1": 4.0, "Mn2": 5.0, "Fe": 5.0}, "chief_couplings": [{"pair": "Mn3–Mn1", "distance_Å": 3.1, "neighbours": 2, "spins": "parallel", "J_meV": 24.5}, {"pair": "Mn3–Mn2", "distance_Å": 3.21, "neighbours": 2, "spins": "parallel", "J_meV": -0.9}, {"pair": "Mn4–Mn1", "distance_Å": 3.25, "neighbours": 2, "spins": "parallel", "J_meV": 3.6}, {"pair": "Mn1–Mn2", "distance_Å": 3.26, "neighbours": 1, "spins": "parallel", "J_meV": -3.1}, {"pair": "Mn1–Mn2", "distance_Å": 3.68, "neighbours": 1, "spins": "parallel", "J_meV": 5.7}, {"pair": "Mn4–Mn2", "distance_Å": 3.29, "neighbours": 2, "spins": "parallel", "J_meV": -1.5}, {"pair": "Mn3–Mn4", "distance_Å": 3.33, "neighbours": 1, "spins": "parallel", "J_meV": 2.2}, {"pair": "Mn3–Mn4", "distance_Å": 3.62, "neighbours": 1, "spins": "parallel", "J_meV": 1.7}, {"pair": "Mn4–Fe", "distance_Å": 3.41, "neighbours": 2, "spins": "opposed", "J_meV": -41.0}, {"pair": "Mn4–Fe", "distance_Å": 4.52, "neighbours": 2, "spins": "opposed", "J_meV": -0.6}, {"pair": "Mn1–Fe", "distance_Å": 3.41, "neighbours": 2, "spins": "opposed", "J_meV": -11.6}, {"pair": "Mn2–Fe", "distance_Å": 3.55, "neighbours": 2, "spins": "opposed", "J_meV": -8.1}, {"pair": "Mn3–Fe", "distance_Å": 5.05, "neighbours": 2, "spins": "opposed", "J_meV": -0.6}, {"pair": "Mn3–Mn3", "distance_Å": 5.4, "neighbours": 2, "spins": "parallel", "J_meV": -6.7}, {"pair": "Fe–Fe", "distance_Å": 6.22, "neighbours": 2, "spins": "parallel", "J_meV": -1.6}]}, "ground_state": {"method": "r²SCAN+U", "program": "dft", "energy_above_hull_meV_per_atom": 12, "magnetic_order": "ferrimagnetic"}, "notes_on_the_results": {"notes": ["They are fitted to E = −Σ J e·e over pairs of unit vectors, so a positive J favours parallel spins. There are 16 couplings, out to 6.2 Å, which take in those of longer bonds. Of the couplings, 1 is too small to tell from none, and taken as none. The fit has no separate term for 16 bonds within that reach, the shortest at 5.40 Å, so their couplings are either missing or taken in by others. The fit misses the energies by 0.09 meV per spin, where those energies span 53 meV per spin.", "All of one atom's couplings add up to: Mn3 +38.8, Mn4 +91.4, Mn1 +82.1, Mn2 +14.1, Fe +58.8 meV. In such a sum each counts as positive where it favours this order. In the model, parallel spins lie 41 meV per spin above this order, with the structure held.", "Cooled in UppASD, the model ends in a spiral or canted state, 1.3 meV per spin below this order. That gain is 4.5% of the cooled state's energy. In that state the Mn1–Mn2 pairs at 3.26 Å that are parallel in this order have a mean cosine of −0.50, and the Fe–Fe pairs at 6.22 Å that are parallel in this order have a mean cosine of −0.54.", "In a classical Monte Carlo (UppASD) the cooled state orders at 44 K, against 270 K in mean field. Since that state isn't the collinear order that was calculated, neither of its temperatures is given as a value. In a ferrimagnet the Curie–Weiss temperature describes only the susceptibility far above the transition, and says little about the transition itself.", "With the same couplings, quantum spins that all had one S would have mean-field and Curie–Weiss temperatures (S + 1)/S times as large as these classical ones. But the model's moments differ in size, and if the real spins do too, no such factor holds.", "The remaining notes are on the crystal's structure and ground state.", "The crystal's relaxation began in space group C2/m with 30 atoms in the primitive cell, and didn't keep that symmetry."]}, "run_times": {"this_property": ["r²SCAN+U single point, 21 runs (spin-polarised): from 20 s (30 atoms, 30 k-points) to 63 s (60 atoms, 18 k-points) on 16 vCPUs (AMD EPYC), summing to 11 min.", "UppASD, classical Heisenberg Monte Carlo temperature scan with the model's ground state (6 spins and 25 couplings per cell, supercells of some thousands of spins): 31 s on 16 vCPUs (AMD EPYC).", "Together these used 3.0 vCPU-hours."]}}